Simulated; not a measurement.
{"formula": "Mg3PtAu", "space_group": "Fmmm", "property": "Bader charges", "method": {"name": "r²SCAN, with Bader's analysis of the density", "program": "our DFT code", "known_error": "In our tests on over 100 crystals, our DFT code's and VASP's mean charges of an element differed by 0.01 e in the median, and by about 0.3 e at most, in perchlorates, where our DFT code's match a calculation with all the electrons."}, "notes": ["A Bader charge is not an oxidation state: in a salt it's usually smaller, and in an alloy it also counts how the atoms share the space.", "Our own script averages the atoms' charges, and gives any maximum of the density on a bond between two like atoms of a non-metal or metalloid to those atoms.", "Electrons between the atoms, as in an electride, count as an atom's unless the density has a maximum there.", "The values leave out spin–orbit coupling."], "structure": {"cell": {"a": 5.741, "b": 8.632, "c": 14.903}, "sites": [["Mg", "8i", 0, 0, 0.1937], ["Mg", "16m", 0, 0.1919, 0.3977], ["Pt", "8f", 0.25, 0.25, 0.25], ["Au", "8g", 0.2307, 0, 0]], "relaxed_in": "r²SCAN", "starting_structure": "a calculated one from the Alexandria database"}, "values": {"mean_charges_e": {"Mg": 1.56, "Pt": -2.72, "Au": -1.95}, "mean_basin_volumes_Å3": {"Mg": 6.5, "Pt": 37.2, "Au": 35.7}}, "ground_state": {"method": "r²SCAN", "program": "our DFT code", "energy_above_hull_meV_per_atom": 37, "magnetic_order": "none"}, "run_times": {"this_property": ["Our DFT code, r²SCAN single point with Bader charges (10 atoms, 480 k-points): 34 s on 4 vCPUs (AMD EPYC)."]}}